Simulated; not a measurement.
{"formula": "La3Fe2P2N3", "space_group": "I4/mmm", "property": "band gap", "method": {"name": "HSE06, without phonons or spin–orbit coupling", "program": "dft", "known_error": "In our tests HSE06 left no gap in two magnets that are measured to have one of about 1 eV or more."}, "notes": ["The calculation keeps the crystal's symmetry, so it could miss a gap that needs orbitals or charges to order, or atoms to pair.", "The remaining notes are on the crystal's structure and ground state.", "In square sheets of Fe in tetrahedra, r²SCAN gives moments that are too large, and often a gap. Real crystals with such sheets are mostly metals, with smaller moments or, as in FeSe and LiFeAs, no magnetic order.", "r²SCAN can give a metal moments that are too large, or that the real one lacks, and can choose the wrong order."], "caution": "Some of these results are doubtful; see the notes after them.", "structure": {"cell": {"a": 3.789, "c": 21.414}, "sites": [["La", "2a", 0, 0, 0], ["La", "4e", 0, 0, 0.3764], ["Fe", "4d", 0, 0.5, 0.25], ["P", "4e", 0, 0, 0.1965], ["N", "2b", 0, 0, 0.5], ["N", "4e", 0, 0, 0.1161]], "relaxed_in": "r²SCAN", "starting_structure": "a guess, made by putting other elements into another crystal's structure, and relaxing or resizing it with learned potentials"}, "values": {"band_gap_eV": 0.0, "sizes_of_the_largest_moments_within_atomic_spheres_μB": {"Fe": 2.19}}, "ground_state": {"method": "r²SCAN", "program": "dft", "energy_above_hull_meV_per_atom": 0, "band_gap_eV": 0.0, "magnetic_order": "antiferromagnetic"}, "notes_on_the_results": {"notes": ["HSE06's state is the lower of two that were found with the d or f orbitals filled differently, by 7 meV per atom.", "The moments change markedly in HSE06: one on Fe is 2.18 μB, against 0.84 μB in r²SCAN.", "In a metal a hybrid usually overstates the moments of d electrons, so the larger moment needn't be the right one.", "HSE06's run for the gap ends with other moments than the ground state's: the net moment per formula unit goes from 0.00 to 0.97 μB.", "The remaining notes are on the crystal's structure and ground state.", "In its magnetic order, a distortion strains the crystal by up to 0.8%, which is averaged out in the structure that is given."]}, "run_times": {"this_property": ["HSE06 single point with band energies (20 atoms, 60 k-points, bands at 9 k-points, spin-polarised): 3.0 min on 16 vCPUs (Intel Xeon).", "HSE06 single point with band energies (20 atoms, 60 k-points, bands at 9 k-points, spin-polarised): 4.2 min on 32 vCPUs (Intel Xeon).", "PBEsol+U single point, 4 runs (20 atoms, 15 k-points, spin-polarised): 18 to 23 s each on 4 vCPUs (Intel Xeon), summing to 82 s.", "PBEsol+U search for the lowest filling of the orbitals (20 atoms, 15 k-points, spin-polarised, light settings): 5.8 min on 4 vCPUs (Intel Xeon).", "Together these used 3.5 vCPU-hours."]}}